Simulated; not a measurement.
{"formula": "Gd2Ti2O7", "space_group": "Fd-3m", "property": "core-level binding energy in X-ray photoemission", "of": {"line": "Ti 2p3/2"}, "method": {"name": "HSE06 without the valence electrons' spin–orbit coupling, with a core electron taken out of one atom in a supercell of 88 atoms, and the valence electrons relaxed (ΔSCF)", "program": "dft", "known_error": "In our tests without moments, this calculation in HSE06 missed 25 measured lines of B to Ti by 0.45 eV on average, mostly on the low side."}, "notes": ["The spins were started in the crystal's antiferromagnetic order.", "Counted from the valence band's top, an energy tells as much of that top as of the atom's charge, and a spectrum that is counted from the Fermi level would lie higher.", "The energies are the calculation's own, with no measured line to set their scale. In the supercell, the DFT code's search for a lower state of the electrons was off. Satellites, vibrations and surfaces are left out.", "The remaining notes are on the crystal's structure and ground state.", "In a wide-gap oxide of Ti, V, Nb, Ta, Mo or W, the gap in r²SCAN is typically 0 to 15% below the measured edge of absorption, by our tests.", "r²SCAN can choose the wrong magnetic order, or give one to a crystal that really has none."], "caution": "The crystal's structure or ground state is in some doubt; see the notes after the results.", "structure": {"origin_choice": 2, "cell": {"a": 10.178}, "sites": [["Gd", "16c", 0, 0, 0], ["Ti", "16d", 0.5, 0.5, 0.5], ["O", "8a", 0.125, 0.125, 0.125], ["O", "48f", 0.4225, 0.125, 0.125]], "relaxed_in": "r²SCAN", "starting_structure": "a calculated one from the Materials Project"}, "values": {"binding_energy_from_the_valence_band_top_eV": 455.39, "counted_from": "the valence band's top"}, "ground_state": {"method": "r²SCAN", "program": "dft", "energy_above_hull_meV_per_atom": 0, "magnetic_order": "antiferromagnetic"}, "notes_on_the_results": {"notes": ["The same calculation in plain r²SCAN gives 458.18 eV. Part of that difference is the core's own, and alike in all of the element's crystals.", "The hole leaves the supercell charged. The DFT code adds 0.32 eV for its periodic images, with the electrons' permittivity of 6.2 that it gives in PBEsol.", "The remaining notes are on the crystal's structure and ground state.", "Learned potentials relaxed some other structures of this formula and put them higher, and DFT didn't calculate them, so one may still be lower."]}, "run_times": {"this_property": ["HSE06 single point (22 atoms, 16 k-points, spin-polarised): 40 s on 16 vCPUs (AMD EPYC).", "PBEsol DFPT permittivity and Born charges with their ground state (22 atoms, 4×4×4 k-mesh, 6×6×6 k-mesh for the field's response in a reduced basis, spin-polarised): 4.3 min on 16 vCPUs (AMD EPYC).", "pydefect, image-charge correction: 1 s on 4 vCPUs (Intel Xeon).", "HSE06 ΔSCF core-level binding energy from a ground state and a core-hole run (88 atoms, 4 k-points, spin-polarised): 24 min on 32 vCPUs (AMD EPYC).", "r²SCAN single point (22 atoms, 16 k-points, spin-polarised): 12 s on 4 vCPUs (AMD EPYC).", "r²SCAN ΔSCF core-level binding energy from a ground state and a core-hole run (88 atoms, 4 k-points, spin-polarised): 1.7 min on 16 vCPUs (AMD EPYC).", "Together these used 14 vCPU-hours."]}}